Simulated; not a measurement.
{"formula": "ZrCoSb", "space_group": "F-43m", "property": "relaxed structure and formation energy", "method": {"name": "r²SCAN", "program": "dft", "known_error": "On compounds other than oxides and halides in our tests, it missed measured formation enthalpies by 0.06 eV per atom and volumes by 1.6% on average. Its competing phases and elements may have used one too. Put on one zero, their energies agreed within 0.13 meV per atom in nine of ten, but about one magnetic run in fifty ended in another state."}, "notes": ["A learned potential took the relaxation's first steps, and DFT finished it. No distortion of lower symmetry was looked for, except any that an order of spins or orbitals brings, so the crystal may be unstable against one.", "The values with spin–orbit coupling rest on a further run, with no atom moved. All the others leave it out.", "The hull is built from a list of measured and predicted phases of these elements, in the same method. Most of those were relaxed by a learned potential and then loosely by DFT, which in a few left the potential's cell as it was.", "In our tests the cohesive energies of 22 transition metals missed by 0.4 eV per atom on average, and a compound carries its elements' errors in proportion.", "The formation energy is relative to ω-Zr (lower in r²SCAN than its usual form), ferromagnetic fcc Co (lower in r²SCAN than its usual form) and rhombohedral Sb.", "r²SCAN puts the magnetic metals Cr, Fe and Co too low in energy beside many of their compounds, so one that has been made can seem unstable, most of all where that element is among its competing phases. In our tests, the formation energies of CoSb, Co₂P, Zr₂Co, HfCo₂, FeGe, FeSi and Cr₃Si lay about 0.1 to 0.2 eV per atom above measured ones, but those of Pt's alloys with Cr or Fe (CrPt₃, FePt, FePt₃ and Fe₃Pt) lay about as far below.", "The gap in r²SCAN is typically 20 to 30% too narrow, by our tests."], "structure": {"cell": {"a": 6.065}, "sites": [["Zr", "4a", 0, 0, 0], ["Co", "4c", 0.25, 0.25, 0.25], ["Sb", "4b", 0.5, 0.5, 0.5]], "relaxed_in": "r²SCAN", "before_relaxation": {"source": "a calculated one from the Open Quantum Materials Database", "space_group": "F-43m", "cell": {"a": 6.095}, "sites": [["Zr", "4a", 0, 0, 0], ["Co", "4c", 0.25, 0.25, 0.25], ["Sb", "4b", 0.5, 0.5, 0.5]]}}, "values": {"formation_energy_eV_per_atom": -0.765, "energy_above_hull_meV_per_atom": 0, "cohesive_energy_eV_per_atom": 5.09, "band_gap_eV": 1.22, "gap_is_direct": false, "least_direct_gap_eV": 1.96, "density_g_per_cm3": 8.1, "volume_Å3_per_atom": 18.59, "magnetic_order": "none", "formation_energy_with_spin_orbit_eV_per_atom": -0.763, "band_gap_with_spin_orbit_eV": 1.22, "least_direct_gap_with_spin_orbit_eV": 1.9, "dimensions_of_bonding": 3, "is_polar": false, "nearest_neighbours_Å": {"Co–Sb": 2.63, "Zr–Co": 2.63}, "neighbours": {"Zr": "4 Co at 2.63 Å and 6 Sb at 3.03 Å", "Co": "4 Zr at 2.63 Å and 4 Sb at 2.63 Å", "Sb": "4 Co at 2.63 Å and 6 Zr at 3.03 Å"}, "lowest_mixture_of_other_formulas": [{"formula": "ZrSb", "space_group": "Cmcm", "share_of_atoms": 0.667, "formation_energy_eV_per_atom": -0.814, "structure_is_from": "the Materials Project"}, {"formula": "Co", "share_of_atoms": 0.333}], "energy_above_that_mixture_meV_per_atom": -222}, "measured": ["The measured bulk modulus is 135 GPa (quoted by Silpawilawan, thesis, 2020).", "The measured isotropic Young's modulus is 201 GPa (quoted by Allan et al., arXiv:2204.03759, 2022).", "The measured longitudinal speed of sound is 5.54 ± 0.39 km/s, at room temperature, by ultrasonic pulse-echo, on a polycrystal (Silpawilawan, thesis, 2020).", "The measured transverse speed of sound is 3.12 ± 0.22 km/s, at room temperature, by ultrasonic pulse-echo, on a polycrystal (Silpawilawan, thesis, 2020).", "The measured Debye temperature is 392 K, on a polycrystal (quoted by Wang et al., Physical Chemistry Chemical Physics, 2024).", "The measured mean linear thermal expansion is (8.8 ± 0.88) × 10⁻⁶/K, from 300 to 1,073 K, by dilatometry, on a polycrystal (Silpawilawan, thesis, 2020).", "The measured thermal conductivity of the lattice is about 20 W/(m K), at 300 K, on a polycrystal (He et al., Energy & Environmental Science, 2020)."], "notes_on_the_results": {"notes": ["Another structure of this formula, one built by analogy with a form of ZrNiSb, in space group Pnma, lies 256 meV per atom above the crystal.", "The relaxed crystal is itself among the listed phases, one from OQMD.", "No moments survive from a start with parallel spins.", "The band gap is indirect, from L to X. The least direct gap lies at a point near k = (1, 0.08, 0). Here k is in the reciprocal axes of the conventional cell."]}, "run_times": {"relaxation_and_ground_state": ["The learned potential PET-OMat, first guess at the structure, which DFT may not use (3 atoms): 9 s on 4 vCPUs (AMD EPYC).", "r²SCAN single point, 3 runs (3 atoms): from 4 s (9×9×9 k-mesh) to 5 s (5×5×5 k-mesh) on 4 vCPUs (AMD EPYC), summing to 14 s.", "r²SCAN relaxation (3 atoms, 6×6×6 k-mesh, 3 steps): 7 s on 4 vCPUs (Intel Xeon).", "r²SCAN single point with band energies, 3 runs (3 atoms, 6×6×6 k-mesh): from 5 s (bands at 47 k-points) to 5 s (bands at 19 k-points) on 4 vCPUs (AMD EPYC), summing to 15 s.", "r²SCAN+SOC single point with band energies (3 atoms, 5×5×5 k-mesh, bands at 9 k-points): 7 s on 4 vCPUs (AMD EPYC).", "Together these used 3.5 vCPU-minutes."]}}